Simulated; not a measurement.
{"formula": "CuAl3As2Se2", "space_group": "P-4m2", "property": "point defect", "of": {"defect": "As vacancy"}, "method": {"name": "DD-RSH-CAM supercell at one k-point, with the atoms held where r²SCAN left them after a search in PBEsol, and corrected for its size", "program": "VASP 6.6.1, with our DFT code for the band gap and the permittivities, and pydefect 0.10.1 for the correction", "known_error": "Seven anion vacancies' levels were 0.2 eV from measured ones on average."}, "notes": ["Charges from +3 to −3 were calculated, in a supercell of 64 atoms whose images lie 11.2 Å apart. There, at one mean-value k-point, away from Γ, VASP relaxed 20 defect structures with PBEsol, and then, with r²SCAN, the best at each charge that the defect held. A relaxation stops, often at its first step in the second functional, once it is predicted to gain under 4 meV more in the first or 8 meV in the second, and that gain is counted. One that runs out of steps may have up to 50 meV left. The size correction (after Kumagai and Oba) uses a static permittivity of 9.4 to 9.7 by axis.", "Only the nearest neighbours are listed, so longer bonds may be left out.", "The remaining notes are on the crystal's structure and ground state.", "r²SCAN puts Cu's and Ag's filled d levels too high, so such a compound's gap is typically 0.6 to 1.1 eV too narrow, and can close."], "caution": "Some of these results are doubtful; see the notes after them.", "structure": {"cell": {"a": 3.972, "c": 11.271}, "sites": [["Cu", "1a", 0, 0, 0], ["Al", "1d", 0, 0, 0.5], ["Al", "2f", 0.5, 0.5, 0.2469], ["As", "2g", 0, 0.5, 0.3728], ["Se", "2g", 0, 0.5, 0.8779]], "relaxed_in": "r²SCAN", "starting_structure": "a calculated one, made by putting other elements into a structure from the Materials Project or the Crystallography Open Database and relaxing it with the learned potential PET-OMat"}, "values": {"host_band_gap_eV": 2.44, "stable_charges": [1, -1, -2, -3], "further_charges_may_be_stable": true, "transition_levels": [{"charges": "+1/-1", "above_valence_band_eV": 1.1, "below_conduction_band_eV": 1.34}, {"charges": "-1/-2", "above_valence_band_eV": 2.31, "below_conduction_band_eV": 0.13}, {"charges": "-2/-3", "above_valence_band_eV": 2.4, "below_conduction_band_eV": 0.04}]}, "ground_state": {"method": "r²SCAN", "program": "our DFT code", "energy_above_hull_meV_per_atom": 10, "magnetic_order": "none"}, "notes_on_the_results": {"notes": ["VASP then ran DD-RSH-CAM on five of the defect's structures and on the perfect cell, with the atoms held. Those are the states that were stable in r²SCAN or might become so, and the hybrid hasn't tested any other charge. The valence-band top is the perfect cell's highest level, moved by r²SCAN's step from its k-point to the true top, and the gap of 2.4 eV is DD-RSH-CAM's by our DFT code. DD-RSH-CAM's share of exact exchange falls from 100% at short range to 13% at long range, which is the inverse of the crystal's electronic permittivity, and is half way between at 0.4 Å. In our tests DD-RSH-CAM gives Cu₂O its measured gap, but makes those of CuCl, CuBr and CuI 0.5 to 0.8 eV too wide.", "As the Fermi level rises through the gap, the defect's charge goes from +1 to −1, then −2, then −3. (+1/−1) lies 1.10 eV above the valence-band top and 1.34 eV below the conduction-band bottom. It takes more than one electron at once (negative U), and there the charge 0 lies 0.58 eV higher. (−1/−2) lies 2.31 eV above the valence-band top and 0.13 eV below the conduction-band bottom. (−2/−3) lies 2.40 eV above the valence-band top and 0.04 eV below the conduction-band bottom.", "Counting from the valence-band top, the study from r²SCAN's energies, in HSE06's gap of 2.0 eV, has (+1/−1) at 0.95 eV; (−1/−2) at 1.94 eV. That puts (+1/−1) 1.08 eV and (−1/−2) 0.08 eV below HSE06's conduction-band bottom.", "At a charge of +1, one Al atom nearby moves 1.2 Å away from the site, and then has 2 Se at 2.38 Å, 1 As at 2.42 Å and 2 Cu at 2.76 Å. At a charge of −1, its 4 nearest Al (at first 2.45 Å away) move about 0.35 Å inwards. At a charge of −2, with one unpaired electron and 42% of the atoms' spin on three Al and one Se, its 4 nearest Al (at first 2.45 Å away) move about 0.5 Å inwards. At a charge of −3, its 4 nearest Al (at first 2.45 Å away) move about 0.6 Å inwards.", "That near the conduction-band bottom, and at so high a charge, (−1/−2) and (−2/−3) may not lie in the gap at all, given the error of the correction for the cell's size.", "The study in r²SCAN has these doubts, which the hybrid hasn't tested. With the Fermi level at the valence-band top, Se on As's site and a distant vacancy of Se together cost 1.4 eV less, so there this vacancy may turn into such a pair.", "The charge −2 is stable by only 0.04 eV, which is within this method's error, so it may not be stable at all."]}, "run_times": {"this_property": ["Our DFT code, r²SCAN DFPT permittivity and Born charges with their ground state (8 atoms, 128 k-points, further k-points of its own for the field's response): 95 s on 4 vCPUs (Intel Xeon 6975P-C).", "Our DFT code, RPA@r²SCAN dielectric matrix at one q-point with its ground state (8 atoms, 4 k-points, 742 empty bands, 150 eV screening cutoff): 11 s on 16 vCPUs (AMD EPYC).", "Our DFT code, DD-RSH-CAM single point (8 atoms, 147 k-points): 43 s on 16 vCPUs (AMD EPYC).", "Our DFT code, DD-RSH-CAM's screened stand-in single point with band energies (8 atoms, 147 k-points, bands at 3 k-points): 1.9 min on 16 vCPUs (AMD EPYC).", "Our DFT code, r²SCAN single point (8 atoms, 50 k-points): 8 s on 4 vCPUs (AMD EPYC).", "Our DFT code, HSE06 single point with band energies (8 atoms, 147 k-points, bands at 3 k-points): 88 s on 16 vCPUs (AMD EPYC).", "Our DFT code, r²SCAN single point with band energies (8 atoms, 150 k-points, bands at 4 k-points): 13 s on 4 vCPUs (AMD EPYC).", "Our DFT code, r²SCAN DFPT Γ-point phonons, permittivity and Born charges with their ground state (8 atoms, 128 k-points, further k-points of its own for the field's response): 41 s on 16 vCPUs (AMD EPYC).", "pydefect, finite-size charge corrections, 25 runs: 2 to 4 s each on 4 vCPUs, summing to 64 s.", "Its runs, timed or not, include those on the perfect crystal, and the semilocal search for the defect's structures."]}}